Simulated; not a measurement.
{"formula": "NaCe2N3", "space_group": "Immm", "property": "band gap", "method": {"name": "HSE06, without phonons or spin–orbit coupling, but for the values that name the coupling", "program": "dft", "known_error": "In our three tests on gaps that end in an empty f level, HSE06 without spin–orbit coupling lay 0 to 1.1 eV above the measured optical gap."}, "notes": ["The change that spin–orbit coupling makes to the gap is from HSE06 made self-consistent with it.", "Coordinates of k are in the reciprocal axes of the conventional cell."], "values": {"band_gap_eV": 2.21, "gap_type": "indirect", "valence_top_at": "Γ", "conduction_bottom_at": "zone-boundary point k = (0, 0, 1)", "least_direct_gap_eV": 2.46, "least_direct_gap_at": "zone-boundary point k = (0, 0, 1)", "band_gap_with_spin_orbit_eV": 2.17, "valence_top_with_spin_orbit_at": "zone-boundary point k = (0.5, 0.5, 0)", "least_direct_gap_with_spin_orbit_eV": 2.42}, "structure": {"cell": {"a": 3.595, "b": 4.758, "c": 10.944}, "sites": [["Na", "2a", 0, 0, 0], ["Ce", "4i", 0, 0, 0.3407], ["N", "2d", 0.5, 0, 0.5], ["N", "4j", 0.5, 0, 0.2064]], "relaxed_in": "r²SCAN", "starting_structure": "a calculated one, made by putting other elements into a structure from the Materials Project or the Crystallography Open Database and relaxing it with the learned potential PET-OMat"}, "ground_state": {"method": "r²SCAN", "program": "dft", "energy_above_hull_meV_per_atom": 0, "band_gap_eV": 1.38, "magnetic_order": "none"}, "run_times": {"this_property": ["HSE06 single point with band energies (6 atoms, 243 k-points, bands at 8 k-points): 2.4 min on 16 vCPUs (Intel Xeon).", "r²SCAN+SOC single point with band energies (6 atoms, 64 k-points, with a search for the band edges over many further k-points): 7 s on 16 vCPUs (Intel Xeon).", "HSE06+SOC single point with band energies (6 atoms, 243 k-points, bands at 3 k-points): 7.0 min on 16 vCPUs (Intel Xeon).", "Together these used 2.5 vCPU-hours."]}}